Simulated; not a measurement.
{"molecule": "SnH3", "what": "The cross section and rate for the ionisation of tin trihydride by electrons, with its polarisability, in the gas", "formula": "H3Sn", "about": "Each species is calculated as one molecule in vacuum, in its lowest form found. Molecules are chosen to fill series, and some have never been made.", "series": ["The ions of MH3, in the gas", "The ions of SnH2X, in the gas", "The ions of SnX3, in the gas", "The ions of SnHₙ, in the gas", "The ions of SnH₃₋ₙMeₙ, in the gas", "The ions of SnH₃₋ₙEtₙ, in the gas", "The ions of SnH₃₋ₙ(vinyl)ₙ, in the gas", "The ions of SnH₃₋ₙ(SiH3)ₙ, in the gas", "The ions of SnH₃₋ₙFₙ, in the gas", "The ions of SnH₃₋ₙClₙ, in the gas", "The ions of SnH₃₋ₙBrₙ, in the gas", "The ions of SnH₃₋ₙIₙ, in the gas", "The ions of SnH₃₋ₙ(NH2)ₙ, in the gas", "The ions of SnH₃₋ₙ(NMe2)ₙ, in the gas", "The ions of SnH₃₋ₙ(OH)ₙ, in the gas", "The ions of SnH₃₋ₙ(OMe)ₙ, in the gas"], "method": {"structure": "The lowest form found of the neutral, a doublet, from starts that the learned potential OrbMol-v2 proposed. It was relaxed in ωB97X-D3(BJ), in PySCF.", "cross_section": "The binary-encounter-Bethe (BEB) model of Kim and Rudd (Phys. Rev. A 50, 3954), a formula with no fitted constant, on the binding and kinetic energies of Hartree–Fock orbitals from PySCF 2.15.1. Those are in def2-TZVP. The level with the largest share (94%) of the orbital that ωB97X-D3(BJ)'s ion lacks is moved to ωB97M-V's vertical ionisation energy, as is any that lies above that, and the others keep Hartree–Fock's energies, which are often too deep. The rates depend strongly on those levels, so they're rougher than the peak. It's the total over all the ions that a collision gives, but leaves out excitation followed by autoionisation. Orbitals of like energies are listed together. Atoms beyond Ne have that basis uncontracted, and SBKJC core potentials, after Huo and Kim (Chem. Phys. Lett. 319, 576). Ionisation from those cores is left out.", "on_G₀W₀'s_levels": "The same sum, on ωB97X-D3(BJ)'s orbitals in that basis, with their binding energies from PySCF's G₀W₀ (density-fitted, by analytic continuation), and with no level moved. Each estimates a band of the photoelectron spectrum, without spin–orbit coupling, though beyond about 20 eV a real band often breaks up into satellites. Levels that DFT puts deeper than 40 eV only keep DFT's energies, and are marked so. A level's make-up is Löwdin's, in the free atoms' orbitals. Each spin has levels of its own, which only roughly stand for the ion's multiplets.", "dipole_and_polarisability": "ωB97M-V without its VV10 term, in PySCF, with all electrons in x2c-TZVPPall and diffuse functions. The polarisability is the electronic part alone, from the dipole in small static fields."}, "checks_against_measurements": ["On 13 measured peak cross sections of main-group molecules (etchants, CO2 and halides of Si, Ga, Ge and Sn), BEB on Hartree–Fock's levels is off by a mean of 1.54 Å² (20.6%), and it misses the limits that were set beforehand (20% in values, 50% in their differences, and 85% of those with the right sign). Its mean signed error is -9.8%, and its largest is 3.71 Å². Its differences between related molecules are 38% off, and 10 of the 11 that are clearly not zero have the right sign. On those 13, BEB on G₀W₀'s levels is off by 22.7%, and misses the limits too. On 7 more (alcohols, oxides of nitrogen and C2H2), which are too few to judge, the two are off by 12.5% and 20.6%, or 16.1% and 19.5% with a rough value for SiMe4.", "The rates, and the cross sections away from the peak, aren't checked.", "On 240 measured photoelectron bands up to 20 eV, of 50 small closed-shell molecules with no metal (matched in order), G₀W₀ is off by a mean of 0.24 eV (1.6%) and at most 1.0 eV, which passes the limit of 3% that was set beforehand. On 58 measured first bands of closed shells, many with heavy atoms, G₀W₀ is off by a mean of 0.15 eV (1.3%) and at most 0.5 eV, which passes the limit of 3% that was set beforehand. Radicals' aren't checked.", "On 16 measured polarisabilities (of hydrides, halides, three metallocenes and OsO4), ωB97M-V is off by a mean of 0.31 Å³ (3.6%), which passes the limit of 6% that was set beforehand, as do its trends. It had no case like this one, so this counts as unchecked."], "vertical_ionisation_energy_eV": {"ωB97M-V": 8.34, "PBE0-D3(BJ)": 8.4, "r²SCAN-D4": 8.51, "B2GP-PLYP-D3(BJ)": 8.36, "CCSD(T)": 8.36}, "Hartree–Fock_orbitals_[binding_eV,kinetic_eV,electrons]": [[8.7, 9.5, 1, "moved to the ionisation energy"], [12.0, 12.1, 2], [12.4, 12.1, 2], [17.3, 8.3, 1], [18.5, 7.8, 1]], "BEB_cross_section_Å²": {"10 eV": 0.311, "12 eV": 0.653, "15 eV": 1.75, "20 eV": 3.26, "30 eV": 4.98, "50 eV": 5.75, "70 eV": 5.56, "100 eV": 5.01, "200 eV": 3.56, "500 eV": 1.91, "1000 eV": 1.12}, "its_peak": {"eV": 52, "Å²": 5.75}, "BEB_rate_coefficient_for_Maxwellian_electrons_m³_per_s": {"kT = 2 eV": {"value": 3.9e-16, "with_the_methods'_highest_and_lowest_ionisation_energies": [3.5e-16, 3.9e-16]}, "kT = 3 eV": {"value": 2.4e-15, "with_the_methods'_highest_and_lowest_ionisation_energies": [2.3e-15, 2.4e-15]}, "kT = 5 eV": {"value": 1.3e-14, "with_the_methods'_highest_and_lowest_ionisation_energies": [1.2e-14, 1.3e-14]}, "kT = 10 eV": {"value": 5.3e-14, "with_the_methods'_highest_and_lowest_ionisation_energies": [5.2e-14, 5.3e-14]}}, "on_G₀W₀'s_levels": {"G₀W₀_levels_[binding_eV,kinetic_eV,electrons,make-up]": [[8.5, 9.7, 1, "74% Sn 5p"], [11.7, 12.2, 2, "62% H 1s, 35% Sn 5p"], [12.0, 12.4, 2, "63% H 1s, 35% Sn 5p"], [16.4, 8.2, 1, "54% Sn 5s, 44% H 1s"], [17.1, 7.9, 1, "59% Sn 5s, 40% H 1s"]], "BEB_cross_section_Å²": {"10 eV": 0.271, "12 eV": 0.639, "15 eV": 1.81, "20 eV": 3.43, "30 eV": 5.21, "50 eV": 5.97, "70 eV": 5.76, "100 eV": 5.18, "200 eV": 3.67, "500 eV": 1.97, "1000 eV": 1.15}, "its_peak": {"eV": 51, "Å²": 5.97}, "BEB_rate_coefficient_for_Maxwellian_electrons_m³_per_s": {"kT = 2 eV": 3.8e-16, "kT = 3 eV": 2.5e-15, "kT = 5 eV": 1.3e-14, "kT = 10 eV": 5.5e-14}, "agreement": "Its first level, at 8.48 eV, is 2% above ωB97M-V's vertical ionisation energy without its spin–orbit shift. Its peak is 4% above that on Hartree–Fock's levels, and its rate at kT = 3 eV is 1% above theirs."}, "in_ωB97M-V": {"dipole_moment_D": 0.33, "mean_polarisability_Å³": 6.97}, "atoms_in_ωB97X-D3(BJ)_Å": "Sn 0.000 0.000 0.000; H 1.246 -0.908 -0.739; H 0.478 1.637 0.116; H -0.306 -0.619 1.564", "run_times": ["ωB97X-D3(BJ) relaxations of a neutral species, with its vibrations, and its single points in four functionals and with spin–orbit coupling, and its ions at that structure, its Hartree–Fock orbitals and its dipole in small fields, in PySCF (4 atoms): 88 s on 4 vCPUs (AMD EPYC).", "ωB97X-D3(BJ) single points of a neutral and its cation, with the neutral's Hartree–Fock orbitals and G0W0 levels, in PySCF (4 atoms): 12 s on 4 vCPUs (Intel Xeon)."]}